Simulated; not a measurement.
{"formula": "La4GeBiS2", "space_group": "P2/m", "property": "orbital make-up of the electronic states", "method": {"name": "r²SCAN+rVV10, with Löwdin's projections of the states", "program": "our DFT code", "known_error": "In our tests on 61 crystals, our DFT code and VASP agreed within 0.05 eV on a centre and 1 point on a share nine times in ten, but another choice of orbitals often changes a share by 10 to 60% of itself, and typically moves a centre by 0.1 eV, or by 0.3 for an early metal's d and 0.7 for a metal's p."}, "notes": ["Our DFT code projects the states on free atoms' orbitals, made orthogonal by Löwdin's method, and our own script averages over energy, so counts and shares are approximate.", "A shell's centre is the mean energy of the middle 80% of its filled states, over all its element's atoms, and its marks are the means around their 10% and 90% points. Its count includes its share of the bonds, so a formally empty shell has one too.", "Energies are from the Fermi level, and states are counted down to −12 eV, or −17 for La 5d, Ge 4s, Ge 4p, Bi 6s, Bi 6p and S 3p. A shell may have gaps between its marks, so its centre is a mean and needn't be a level. Weight in a distant band can pull a mark far out, and the centre too.", "Densities of states are of both spins, and are converged to about 5%, except beside narrow peaks and in dips. Those at the Fermi level are averaged over about 0.1 eV, so beside a steep edge they take in its tail.", "The rest of the states lies in shells that aren't named, such as most elements' outer s, or in no orbital, as between the atoms. Most metals' empty p shells aren't projected on, so their neighbours' counts and shares take in part of that weight.", "The d shell of La is wide enough to take in part of the neighbours' states, so its weight in the filled states and at the Fermi level can be too high.", "The f shell of La is empty in the free atom, so its count is mixed in from other states, and its weight in the filled states and at the Fermi level depends much on the projection.", "These states are calculated without spin–orbit coupling, which would split Bi 6p."], "structure": {"cell": {"a": 7.466, "b": 4.384, "c": 7.646, "beta": 109.76}, "sites": [["La", "2m", 0.2633, 0, 0.7668], ["La", "2n", 0.256, 0.5, 0.2415], ["Ge", "1a", 0, 0, 0], ["Bi", "1f", 0, 0.5, 0.5], ["S", "1e", 0.5, 0.5, 0], ["S", "1g", 0.5, 0, 0.5]], "relaxed_in": "r²SCAN+rVV10", "starting_structure": "a calculated one from the Alexandria database"}, "values": {"filled_shells": {"La 5d": {"electrons_per_atom": 2.0, "centre_eV": null, "lower_mark_eV": null, "upper_mark_eV": -0.6}, "La 4f": {"electrons_per_atom": 0.2, "centre_eV": -1.92, "lower_mark_eV": -4.7, "upper_mark_eV": -0.4}, "Ge 4s": {"electrons_per_atom": 1.4, "centre_eV": -7.51, "lower_mark_eV": -7.6, "upper_mark_eV": -7.0}, "Ge 4p": {"electrons_per_atom": 3.0, "centre_eV": -1.22, "lower_mark_eV": -2.0, "upper_mark_eV": -0.8}, "Bi 6s": {"electrons_per_atom": 1.5, "centre_eV": -10.63, "lower_mark_eV": -10.7, "upper_mark_eV": -10.5}, "Bi 6p": {"electrons_per_atom": 3.6, "centre_eV": -2.09, "lower_mark_eV": -2.8, "upper_mark_eV": -1.3}, "S 3p": {"electrons_per_atom": 4.6, "centre_eV": -4.24, "lower_mark_eV": -4.7, "upper_mark_eV": -3.4}}, "states_at_the_fermi_level_per_eV_per_atom": 0.31, "mean_states_per_eV_per_atom_in_ranges_from_the_fermi_level": {"−1.5 to 0 eV": 0.58, "−0.3 to 0 eV": 0.25, "0 to 0.3 eV": 0.42, "0 to 1.5 eV": 0.67}, "shares_at_the_fermi_level_percent": {"La 5d": 70, "La 4f": 11, "Ge 4p": 6, "Bi 6p": 4, "S 3p": 4, "the rest": 5}, "states_at_the_fermi_level_per_eV_per_atom_of_its_element": {"La 5d": 0.44, "La 4f": 0.071, "Ge 4s": 0.001, "Ge 4p": 0.15, "Bi 6s": 0.001, "Bi 6p": 0.098, "S 3p": 0.045}}, "ground_state": {"method": "r²SCAN+rVV10", "program": "our DFT code", "energy_above_hull_meV_per_atom": 72, "magnetic_order": "none"}, "notes_on_the_results": {"notes": ["Part of La 5d lies far down, among the s bands, which pull its lower mark down to −8.0 eV, and can pull its centre too, which comes out at −2.64 eV, so neither is given as a value.", "Within 1.5 eV of the Fermi level the density of states, per eV and atom and averaged over about 0.1 eV, is highest (1.34) at the upper end of that range. Within 1.5 eV of the Fermi level it is lowest (0.14) at −0.55 eV."]}, "run_times": {"this_property": ["Our DFT code, r²SCAN+rVV10 single point with density of states (8 atoms, 200 k-points, 1,350-point k-mesh for the density of states): 33 s on 16 vCPUs (AMD EPYC)."]}}